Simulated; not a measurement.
{"formula": "Li3AgNp2Se6", "space_group": "C2/m", "property": "Mössbauer parameters", "of": {"nucleus": "237Np"}, "method": {"name": "r²SCAN", "program": "dft", "known_error": "In our tests its isomer shifts missed 6 measured ones by 6 mm/s on average, of a range of 92."}, "notes": ["The parameters are for atoms at rest. They are calculated with harder PAW data than usual. Velocities are for the γ ray of 59.54 keV. The coupling is eQVzz, for the ground level's tabulated quadrupole moment Q of +3886 mb (Stone, IAEA, INDC(NDS)-0833, 2021).", "The isomer shift is against NpAl₂, from the density at the nucleus by a straight line that is fitted to the measured shifts of 6 sites. So few sites, of which only one is in a metal, make the known error itself unsure. The one of Np(VI) was missed by 16 mm/s when it was left out of the fit. We haven't compared this nucleus's calculated couplings with measured ones.", "Spin–orbit coupling is left out, which can move the gradients at and beside Np. In our tests it moved some heavy elements' by next to nothing, and Bi's in Bi₂Se₃ by over half.", "The gradients are those of the magnetic state, whose order, uneven filling of the orbitals or slight distortion can give a site a gradient or an asymmetry that the structure's symmetry forbids.", "The remaining notes are on the crystal's structure and ground state.", "A partly filled 5f shell has several states in r²SCAN, and a calculation can end in one that is up to 0.1 eV per atom above the lowest, with another gap and another ranking of the magnetic orders.", "The ground state's moments on neptunium are the spins alone, without the orbital moments that spin–orbit coupling brings. The real moments on neptunium, and their order, may be quite different, or they may vanish.", "r²SCAN puts the filled 5f levels of neptunium too high and the empty ones too low, so the real gap may be much wider than r²SCAN's.", "r²SCAN can choose the wrong magnetic order, or give one to a crystal that really has none."], "caution": "The crystal's structure or ground state is in some doubt; see the notes after the results.", "values": {"sites": {"Np": {"isomer_shift_mm_per_s": 0, "quadrupole_coupling_mm_per_s": null}}}, "structure": {"cell": {"a": 7.02, "b": 12.125, "c": 6.91, "beta": 109.96}, "sites": [["Li", "2a", 0, 0, 0], ["Li", "4g", 0, 0.3357, 0], ["Ag", "2d", 0, 0.5, 0.5], ["Np", "4h", 0, 0.1667, 0.5], ["Se", "4i", 0.2389, 0, 0.7581], ["Se", "8j", 0.2426, 0.1727, 0.2475]], "relaxed_in": "r²SCAN", "starting_structure": "a calculated one from the Alexandria database"}, "ground_state": {"method": "r²SCAN", "program": "dft", "energy_above_hull_meV_per_atom": null, "magnetic_order": "antiferromagnetic", "kind_of_order_is_decided_in_this_method": false}, "notes_on_the_results": {"notes": ["At Np the calculation gives a quadrupole coupling eQVzz of −5.97 mm/s, from Vzz = −3.05 at 53° to its shortest bond (to Se) and η = 0.21, with Vzz in 10²¹ V/m².", "No quadrupole coupling is given as a value, since the f shell may be partly filled, and this calculation can't be relied on for which of its orbitals are filled.", "No hyperfine field is given, since at Np it usually comes mostly from the 5f electrons' orbital moment, which needs spin–orbit coupling.", "The remaining notes are on the crystal's structure and ground state.", "The magnetic order is undecided, since the lowest states are too close to rank with confidence.", "The gap depends on the order: in r²SCAN and on the same k-points, another state, with a net moment of 6.0 μB per formula unit, has a gap that is 0.09 eV narrower.", "The f electrons can settle in several states here, and a plain start needn't reach the lowest. So after a first relaxation and search of the magnetic orders, the DFT code searched for it, on coarse settings and with no symmetry imposed. The r²SCAN structure and order were then found again, starting from that search's orbitals. A lower state may still exist, as in a larger cell. The crystal isn't compared with competing phases, since their orbitals weren't searched in that way. The ground state wasn't run with spin–orbit coupling, since such a run can't be started from chosen orbitals here."]}, "run_times": {"this_property": ["r²SCAN single point with electric field gradients (24 atoms, 81 k-points, spin-polarised, 800 eV cutoff): 6.7 min on 16 vCPUs (Intel Xeon)."]}}